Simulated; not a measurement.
{"formula": "CaInF5", "space_group": "C2/c", "property": "elastic stiffness", "method": {"name": "r²SCAN, from the stresses under strains of about 1% with the atoms relaxed, at 0 K", "program": "dft", "known_error": "In our tests of r²SCAN on semiconductors and insulators without moments, the bulk modulus was typically 6% from the measured one (167 crystals), and the shear modulus 4%, mostly too high (57)."}, "notes": ["The constants are the independent ones, in Voigt's notation, with x along a and y in the plane of a and b.", "The first three moduli are a polycrystal's, as Hill's means of Reuss's and Voigt's bounds, and they give the sound speeds and the Debye temperature. The hydrostatic bulk modulus is a single crystal's, in the limit of zero pressure. The minimum conductivity is Cahill's estimate of what vibrations alone would carry in the same solid fully disordered, at high temperature, and isn't the crystal's.", "An elastically stable crystal can still have unstable vibrations.", "The remaining notes are on the crystal's structure and ground state.", "The gap of a halide in r²SCAN is typically 25 to 35% too narrow, by our tests."], "caution": "Some of these results are doubtful; see the notes after them.", "values": {"bulk_modulus_GPa": 72.5, "shear_modulus_GPa": 27.3, "young_modulus_GPa": 72.8, "poisson_ratio": 0.33, "elastically_stable": true, "elastic_constants_GPa": {"C11": 168, "C12": 17.2, "C13": 54.5, "C22": 138, "C23": 50.1, "C33": 106, "C44": 24.7, "C55": 54.4, "C66": 11.6, "C15": 56.9, "C25": -19.8, "C35": -18.1, "C46": -7.1}, "density_g_per_cm3": 3.68, "hydrostatic_bulk_modulus_GPa": 72.1, "bulk_modulus_bounds_GPa": [72.1, 72.9], "shear_modulus_bounds_GPa": [17.2, 37.5], "universal_anisotropy_index": 5.9, "bulk_over_shear_modulus": 2.65, "young_moduli_along_x_y_z_GPa": [54.5, 111, 47.5], "linear_compressibilities_along_x_y_z_per_TPa": [4.3, 4.82, 4.76], "longitudinal_sound_speed_km_per_s": 5.44, "transverse_sound_speed_km_per_s": 2.73, "mean_sound_speed_km_per_s": 3.06, "debye_temperature_K": 360, "minimum_lattice_thermal_conductivity_W_per_m_K": 0.95}, "structure": {"cell": {"a": 9.325, "b": 6.735, "c": 7.945, "beta": 115.2}, "sites": [["Ca", "4e", 0, 0.4613, 0.25], ["In", "4a", 0, 0, 0], ["F", "4e", 0, 0.1044, 0.25], ["F", "8f", 0.0122, 0.3052, 0.9661], ["F", "8f", 0.2397, 0.025, 0.6255]], "relaxed_in": "r²SCAN", "starting_structure": "a calculated one, made by putting other elements into a structure from the Materials Project or the Crystallography Open Database and relaxing it with the learned potential PET-OMat"}, "ground_state": {"method": "r²SCAN", "program": "dft", "energy_above_hull_meV_per_atom": 32, "magnetic_order": "none"}, "notes_on_the_results": {"notes": ["The crystal is so anisotropic that its polycrystal's shear modulus, and what follows from that, is only a rough guide."]}, "run_times": {"this_property": ["r²SCAN relaxation in a fixed cell for the elastic constants, 5 runs (14 atoms, 98 k-points): from 7 s (4 steps) to 34 s (5 steps) on 16 vCPUs, summing to 78 s.", "r²SCAN relaxation in a fixed cell for the elastic constants, 3 runs (14 atoms, 98 k-points): from 33 s (3 steps) to 58 s (5 steps) on 4 vCPUs, summing to 2.2 min.", "r²SCAN relaxation in a fixed cell for the elastic constants (14 atoms, 98 k-points, 5 steps): 3 s on one H100 GPU.", "Together these used 30 vCPU-minutes and 3 s of an H100."]}}